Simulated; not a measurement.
{"step": "SiCl* → Cl* + Si*", "face": "C54-TiSi₂(111)", "about": "Part of a network of reactions for the thermal atomic layer deposition of TiSi2 on itself. The slab was cut from the crystal at rev-vdW-DF2's lattice (a = 4.805, b = 8.267, c = 8.541 Å), and is 6.9 Å thick, with its lowest 42% of atoms held and Si outermost. In rev-vdW-DF2 it had the lowest surface energy of 26 endings of 9 low-index faces that aren't polar, each in its smallest cell, at chemical potentials midway between those of the film's equilibria with its two neighbouring solids. In rev-vdW-DF2's tests of this slab with Cl, CO and an adatom, a finer k-mesh than the energies' moved an energy of adsorption by up to 0.01 eV (1.1%), a wider cell (where the site was the same) by 0.006 eV (0.5%), and more held layers by 0.04 eV (3.5%), where the percentages are of those energies' mean size. The film is taken to be this form of the crystal, though it may grow in another, or be amorphous.", "method": "Plane-wave PAW DFT in our DFT code. rev-vdW-DF2 made the structures and vibrations, from starts that learned potentials proposed, and r²SCAN+rVV10, optB88-vdW and RPBE are single points on those structures. optB88-vdW is close kin to rev-vdW-DF2, so their agreement shows little, and RPBE has no dispersion, so it binds large fragments too weakly. A star marks what is adsorbed. Each fragment is alone in its cell on a clean face, where a film that grows is crowded and rough. Energies are electronic, with no zero-point energy unless they say so. The slab is Ti24Si48, with its lowest 30 atoms held, in a cell of 1.36 nm² by 22.5 Å, with a dipole correction. Its k-mesh is 2×2 shifted for structures and 3×3 for energies, which are extrapolated from a Gaussian smearing of 0.2 eV. Each energy had a search for lower electronic states. rev-vdW-DF2's also tested for a magnet, and the other methods have spin only where it found one. Wavenumbers are with the slab held still, so by the reduced mass the stretch of a bond to one of its atoms is too low, by up to about half where that atom is much the lighter. Reactants and products are each at their lowest found, and apart, from runs that aren't among those timed here. Atoms count as bonded within 1.22 times the sum of their covalent radii plus 0.1 Å, and hollows of different stacking aren't told apart.", "search": "The learned potential PET-MAD began 18 scans and 40 guesses with the bonds half made, and refined the lowest, which it also tried at 24 other places. Another learned potential climbed from 32 copies of the lowest tops. DFT tried 4 of the lowest paths, and a lower one may exist. Moves between sites and conformers are taken to be faster than the step. One calculator jumped between all these structures, which is the likely cause of any warning on its trajectory's energy.", "known_errors": ["Against 15 barriers of small molecules on Ru, Rh, Ir and NiAl, derived from measurements (three are those of functionals that match molecular beams, one of them RPBE), the mean absolute error was 0.41 eV (46% of the mean size) in rev-vdW-DF2, 0.50 (55%) in r²SCAN+rVV10, 0.35 (39%) in optB88-vdW and 0.16 (18%) in RPBE. On average rev-vdW-DF2 put the 7 from the gas 0.56 eV (77%) too low, the 5 splittings on the surface 0.29 eV (31%) too low and the 3 recombinations 0.28 eV (22%) too high. In rev-vdW-DF2, 29 differences between them of over 0.2 eV (0.87 on average) were 58% off, and 86% had the right sign. So rev-vdW-DF2 missed our pass mark (0.2 eV and 25%, with differences under 50% off and 85% right in sign). RPBE met it. Trends between faces are barely tested. No measured case had a halogen, a precursor or a large ligand, or was on Mo or a silicide.", "A random 162 steps were searched again on PET-MAD alone, about three times as hard and from another seed. In rev-vdW-DF2 its top was over 0.1 eV lower (about 14% of a typical barrier) in 24, and that much higher in 11. Only 10 of the lower ones were converged saddles that lead to the products, and those were at most 0.5 eV lower.", "As a test of the program alone, VASP made r²SCAN+rVV10 single points on the same structures for 1099 steps of smaller fragments without spin. Its barriers differed from our DFT code's by a mean 0.004 eV (0.6% of their mean size), and by at most 0.03."], "outcome": "The top is a saddle that was converged on DFT's forces, with a negative curvature along its mode. DFT relaxations from its two sides gave the structures before and after it. Those could stop at 0.05 eV/Å, so either may be a shelf and no true minimum.", "top_above_the_reactants_eV": {"rev-vdW-DF2": 0.44, "r²SCAN+rVV10": 0.55, "optB88-vdW": 0.38, "RPBE": 0.5, "range": "0.17 eV, 36% of their mean size (0.17 eV without RPBE)"}, "reaction_energy_eV": {"rev-vdW-DF2": 0.04, "r²SCAN+rVV10": -0.01, "optB88-vdW": -0.01, "RPBE": 0.04, "range": "0.05 eV, of values near zero (0.05 eV without RPBE)", "signs": "too near zero to tell"}, "rates": {"about": "By transition-state theory, at kT/h over the highest in free energy of the top and the two sides, with no tunnelling, diffusion or count of equivalent paths. Where two fragments meet, a constant is per site, and is to be multiplied by both coverages. The adsorbate's atoms vibrate harmonically on a rigid slab, with imaginary modes and those under 50 cm⁻¹ raised to that, which understates the entropy of what is loosely bound.", "°C": [200, 300, 400], "forward": {"rev-vdW-DF2_zero_point_change_to_the_top_eV": -0.03, "rev-vdW-DF2_prefactor_over_the_top_at_300_°C_per_s": "5.0e+12", "log10_rate_constant_per_s": {"rev-vdW-DF2": [8.3, 9.1, 9.7], "r²SCAN+rVV10": [7.1, 8.1, 8.8], "optB88-vdW": [8.9, 9.6, 10.1], "RPBE": [7.6, 8.5, 9.2], "range": [1.8, 1.5, 1.3], "range_without_RPBE": [1.8, 1.5, 1.3]}}, "backward": {"rev-vdW-DF2_zero_point_change_to_the_top_eV": -0.02, "rev-vdW-DF2_prefactor_over_the_top_at_300_°C_per_s": "6.1e+12", "log10_rate_constant_per_s": {"rev-vdW-DF2": [8.7, 9.5, 10.0], "r²SCAN+rVV10": [6.9, 8.0, 8.7], "optB88-vdW": [8.8, 9.5, 10.0], "RPBE": [8.0, 8.9, 9.5], "range": [1.9, 1.5, 1.3], "range_without_RPBE": [1.9, 1.5, 1.3]}}}, "in_rev-vdW-DF2": {"apart": {"SiCl*": "Si to 3 Si and 2 Ti", "Cl*": "Cl to 1 Si and 1 Ti", "Si*": "Si to 3 Si and 2 Ti"}, "along_the_path": {"before": {"eV_against_the_top_on_the_structures_mesh": -0.08, "parting_Si1–Cl2_Å": 2.25, "bonded": "Si to 2 Si and 1 Ti; Cl to 1 Ti"}, "top": {"eV_against_the_top_on_the_structures_mesh": 0.0, "parting_Si1–Cl2_Å": 2.59, "bonded": "Si to 3 Si and 2 Ti; Cl to 1 Si and 1 Ti"}, "after": {"eV_against_the_top_on_the_structures_mesh": -0.23, "parting_Si1–Cl2_Å": 3.37, "bonded": "Si to 3 Si and 2 Ti; Cl to 1 Si and 1 Ti"}}, "at_the_top": {"bonds_to_the_slab_Å": {"Si1–Si(s)": [2.39, 2.42, 2.93], "Si1–Ti(s)": [2.8, 3.15], "Cl2–Si(s)": [2.51], "Cl2–Ti(s)": [2.71]}, "own_bonds_Å": {"Si1–Cl2": 2.59}, "bader_charge_e": -0.48, "bader_charges_e": {"Si1": 0.12, "Cl2": -0.61}, "work_function_eV": {"clean": 4.68, "with_it": 4.83}, "d_band_centre_of_the_bonded_atoms_when_clean_eV": 1.08, "largest_move_of_a_slab_atom_Å": 0.25, "wavenumbers_cm-1": "132i 81 97 179 226 266", "structure_Å": "Si1 0.00 0.00 1.09; Cl2 -2.48 -0.41 1.73; Ti(s) 1.05 0.75 -1.78; Ti(s) -1.96 0.03 -0.90; Si(s) -0.08 -1.60 -0.68; Si(s) 2.24 -1.55 0.02; Si(s) -0.59 2.16 0.17; Si(s) -3.65 -1.72 -0.07"}}, "notes_on_the_results": {"doubts": ["Si* moves an atom of the slab by 0.77 Å, so it doesn't simply lie on the face as that was cut."]}, "run_times": ["a search for a fragment's poses with the learned potential PET-MAD (74 atoms): 136 s on 16 vCPUs (AMD EPYC).", "a search for a step's saddles with the learned potential PET-MAD (74 atoms): 1,043 s on 16 vCPUs (AMD EPYC).", "rev-vdW-DF2 search for a saddle and its ends in our DFT code, with the learned potential PET-MAD choosing the steps, 2 runs (74 atoms): 191 to 451 s each on 16 vCPUs (AMD EPYC).", "rev-vdW-DF2 relaxation of a slab in our DFT code (72 atoms): 25 s on 16 vCPUs (AMD EPYC).", "rev-vdW-DF2 single point on a slab in our DFT code, with a search for lower electronic states, 3 runs (72 to 74 atoms): 15 to 187 s each on 16 vCPUs (AMD EPYC).", "r²SCAN+rVV10 single point on a slab in our DFT code, with a search for lower electronic states, 2 runs (72 to 74 atoms): 68 to 98 s each on 16 vCPUs (AMD EPYC).", "optB88-vdW single point on a slab in our DFT code, with a search for lower electronic states, 2 runs (72 to 74 atoms): 23 to 53 s each on 16 vCPUs (AMD EPYC).", "RPBE single point on a slab in our DFT code, with a search for lower electronic states, 2 runs (72 to 74 atoms): 29 to 31 s each on 16 vCPUs (AMD EPYC).", "searches for saddles and their ends with a learned potential, and not DFT (74 atoms): 18 s on one shared H100.", "rev-vdW-DF2 force constants of an adsorbate by finite differences in our DFT code (74 atoms): 109 s on 16 vCPUs (AMD EPYC)."]}